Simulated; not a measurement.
{"formula": "Hf5N4", "space_group": "R-3m", "property": "band gap", "method": {"name": "HSE06, without phonons or spin–orbit coupling", "program": "dft", "known_error": "In our tests HSE06 closed several narrow gaps, of up to 0.3 eV, and an optical one of 0.75 eV. A zero can also be false where the real crystal has a lower symmetry."}, "notes": ["The calculation keeps the crystal's symmetry, so it could miss a gap that needs orbitals or charges to order, or atoms to pair.", "The remaining notes are on the crystal's structure and ground state.", "Another structure of this formula, one from Alexandria in space group I4/m, lies 21 meV per atom below the crystal."], "structure": {"cell": {"a": 3.191, "c": 39.377}, "sites": [["Hf", "3a", 0, 0, 0], ["Hf", "6c", 0, 0, 0.1997], ["Hf", "6c", 0, 0, 0.401], ["N", "6c", 0, 0, 0.0986], ["N", "6c", 0, 0, 0.3001]], "relaxed_in": "r²SCAN", "starting_structure": "a calculated one, made by putting other elements into a structure from the Materials Project or the Crystallography Open Database and relaxing it with the learned potential PET-OMat"}, "values": {"band_gap_eV": 0.0}, "ground_state": {"method": "r²SCAN", "program": "dft", "energy_above_hull_meV_per_atom": 65, "band_gap_eV": 0.0, "band_gap_with_spin_orbit_eV": 0.0, "magnetic_order": "none"}, "run_times": {"this_property": ["HSE06 single point with band energies (9 atoms, 169 k-points, bands at 9 k-points): 3.8 min on 16 vCPUs (AMD EPYC)."]}}